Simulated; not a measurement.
{"formula": "FeTaTe3", "space_group": "P2_1/m", "property": "effective masses", "method": {"name": "HSE06 without spin–orbit coupling or phonons, as the bare bands' conductivity masses, averaged over each edge's carriers at 300 K", "program": "dft"}, "notes": ["The masses are averaged over any magnetic domains, with the moments held in their order, which a real crystal may have lost at 300 K.", "HSE06 can open a false gap in a magnetic chalcogenide, pnictide or intermetallic compound of V, Cr, Fe, Co or Ni that is really a metal, or make a real gap far too wide: in one of our tests three times the measured one.", "Coordinates of k are in the reciprocal axes of the conventional cell.", "The remaining notes are on the crystal's structure and ground state.", "r²SCAN's large moments can open a gap in a chalcogenide or pnictide of Fe, Co or Ni that is really a metal, as FeSe is, though a real gap may also be over twice as wide.", "r²SCAN+rVV10 can choose the wrong magnetic order, or give one to a crystal that really has none."], "caution": "Some of these results are doubtful; see the notes after them.", "values": {"electron_mass_mₑ": 0.29, "electron_mass_in_the_lightest_direction_mₑ": 0.11, "electron_mass_in_the_heaviest_direction_mₑ": 2.6, "electron_density_of_states_mass_mₑ": 0.94, "effective_density_of_conduction_states_at_300_K_per_cm3": 2.3e+19, "hole_mass_mₑ": 0.68, "hole_mass_in_the_lightest_direction_mₑ": 0.41, "hole_mass_in_the_heaviest_direction_mₑ": 1.7, "hole_density_of_states_mass_mₑ": 1.4, "effective_density_of_valence_states_at_300_K_per_cm3": 4.3e+19}, "structure": {"cell": {"a": 7.623, "b": 3.691, "c": 10.413, "beta": 114.04}, "sites": [["Fe", "2e", 0.0339, 0.25, 0.402], ["Ta", "2e", 0.9609, 0.25, 0.8009], ["Te", "2e", 0.2287, 0.25, 0.6782], ["Te", "2e", 0.3237, 0.25, 0.3385], ["Te", "2e", 0.7864, 0.25, 0.0006]], "relaxed_in": "r²SCAN+rVV10", "starting_structure": "a calculated one from the Materials Project"}, "ground_state": {"method": "r²SCAN+rVV10", "program": "dft", "energy_above_hull_meV_per_atom": 0, "magnetic_order": "antiferromagnetic"}, "notes_on_the_results": {"notes": ["Electrons at 300 K, from the DFT code's levels in HSE06, without spin–orbit coupling, which isn't set up here for magnets. The sums are on a k-mesh of 7,600 points, which is filled where there are carriers. HSE06's levels were found at 501 distinct points, and give a gap of 0.28 eV. The electrons lie in two valleys near k = (0.5, 0.06, 0).", "Over all their valleys, the conductivity mass is 0.11 mₑ along b, 0.95 at 3° from the normal to the ab plane and 2.60 at 3° from a, with a harmonic mean of 0.29. Within the layers the mass runs from 0.11 mₑ along b to 1.09 along c, with a harmonic mean of 0.20. The density-of-states mass is 0.94 mₑ, and so the complexity factor is 5.9, which is that mass over the conductivity mass's harmonic mean in all three directions, both unrounded, to the power 3/2. Among the calculated states within 0.1 eV of the edge, the next band of its spin lies at least 0.54 eV higher at the same wavevector.", "The least direct gap is only 0.42 eV. Light masses often go nearly as that gap, and then share HSE06's error in it. Their mean at 300 K can be well above the mass at the edge itself.", "Holes at 300 K, from the DFT code's levels in HSE06, without spin–orbit coupling, which isn't set up here for magnets. The sums are on a k-mesh of 11,264 points, which is filled where there are carriers. HSE06's levels were found at 1,202 distinct points, and give a gap of 0.28 eV. Of the holes, 75% lie in one valley at Γ and 25% in one valley at the zone-boundary point k = (0.5, 0, 0), 0.02 eV further from the gap.", "Over all their valleys, the conductivity mass is 0.41 mₑ along b, 0.73 along c and 1.67 normal to the bc plane, with a harmonic mean of 0.68. Within the layers the mass runs from 0.41 mₑ along b to 0.73 along c, with a harmonic mean of 0.53. The density-of-states mass is 1.42 mₑ, and so the complexity factor is 3.0, which is that mass over the conductivity mass's harmonic mean in all three directions, both unrounded, to the power 3/2. Somewhere among the calculated states within 0.1 eV of the edge and the valleys within 0.2 eV, the band meets the next of its spin.", "HSE06 can misplace one valley against another by 0.1 eV. The assured values, the least that are left with any one moved that far, though none beyond 0.2 eV is moved towards the edge, are 1.10 mₑ for the density-of-states mass and 2.0 for the complexity factor. With such a move either way, of the farther valleys too, or with none, the conductivity mass is estimated at 0.23 to 0.57 mₑ in whichever direction is then lightest, and 1.32 to 8.66 in the heaviest.", "Spin–orbit coupling, which is left out, takes much of r²SCAN+rVV10's gap, so the real masses may be far from these, and even several times lighter."], "on_the_method": {"known_error": "We have no test on magnets or on so narrow a gap, and in our tests on 15 crystals without moments and with gaps over 1 eV, HSE06's electron masses were typically 10% from the measured ones, while holes' are less sure."}}, "run_times": {"this_property": ["HSE06 single point with band energies, 124 runs (10 atoms, 30 k-points, spin-polarised): from 3.4 min (bands at 4 k-points) to 29 min (bands at 16 k-points) on 16 vCPUs, summing to 18 h.", "PBEsol+U single point (10 atoms, 12 k-points, spin-polarised): 9 s on 4 vCPUs (AMD EPYC).", "HSE06 single point (10 atoms, 30 k-points, spin-polarised): 2.5 min on 16 vCPUs (Intel Xeon).", "Together these used 295 vCPU-hours."]}}